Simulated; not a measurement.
{"material": "amorphous In₈₄Si₁₆ oxide", "nominal_atomic_percent": {"In": 32.56, "O": 61.24, "Si": 6.2}, "how_its_cells_were_made": "The learned potential PET-MAD-S 1.6 cooled 6 melts of about 98 atoms (starting temperature 3000 to 3600 K) at 67 to 230 K/ps, with its pressure corrected to DFT's, to 45% of their starting temperature, and then to 300 K in a few ps. VASP, in r²SCAN+rVV10 without spin, then relaxed each glass's atoms and volume at 0 K. Springs kept the hot anions from pairing. So fast a quench leaves more disorder than a real glass has, and the composition may really crystallise or unmix.", "cell": "Number 4 of 6. One cell's values scatter about the glass's.", "atoms_in_the_cell": {"In": 32, "O": 60, "Si": 6}, "structure": {"method": "A learned potential's quench, last relaxed in r²SCAN+rVV10 by our DFT code.", "cubic_cell_side_angstrom": 10.793, "positions_angstrom": {"In": [[0.35, 9.49, 6.7], [7.4, 10.71, 2.46], [4.92, 5.24, 9.54], [4.35, 1.55, 0.92], [5.15, 4.82, 1.79], [8.39, 3.97, 3.77], [10.57, 8.03, 0.06], [9.48, 5.1, 0.39], [7.53, 7.67, 9.51], [3.45, 4.01, 6.72], [2.86, 6.93, 1.8], [2.4, 6.87, 5.18], [6.55, 3.51, 6.64], [8.97, 1.38, 5.8], [2.36, 9.84, 1.96], [7.75, 7.15, 2.4], [4.67, 7.79, 7.35], [1.97, 1.26, 4.28], [5.28, 1.9, 3.98], [5.12, 8.72, 0.6], [8.75, 6.67, 6.13], [9.53, 0.02, 9.32], [2.36, 4.06, 3.29], [0.37, 4.26, 5.93], [1.48, 6.53, 8.63], [2.28, 9.55, 9.47], [5.6, 5.76, 4.67], [4.97, 9.1, 4.34], [7.38, 2.59, 0.18], [10.66, 7.2, 3.61], [1.32, 1.99, 9.09], [10.44, 1.92, 1.45]], "O": [[4.16, 3.11, 2.53], [6.79, 5.09, 2.95], [2.22, 10.41, 7.47], [10.69, 6.18, 9.9], [3.69, 0.83, 5.52], [8.93, 3.53, 1.71], [1.79, 5.45, 6.9], [0.02, 3.12, 7.96], [6.04, 6.64, 8.52], [4.93, 3.61, 5.21], [8.28, 2.67, 7.45], [3.24, 7.75, 8.83], [8.63, 3.92, 9.62], [9.57, 5.11, 7.29], [4.09, 8.65, 2.39], [0.4, 10.57, 2.04], [0.39, 10.65, 4.71], [9.17, 0.79, 3.18], [7.26, 2.43, 4.85], [2.84, 2.59, 10.7], [4.18, 6.06, 6.19], [9.44, 8.96, 3.32], [7.66, 6.35, 0.34], [5.87, 9.22, 9.5], [8.94, 9.05, 10.19], [6.33, 1.64, 1.86], [7.18, 5.32, 5.93], [3.37, 0.63, 2.81], [4.71, 0.23, 7.94], [6.03, 1.11, 10.06], [6.02, 10.78, 3.99], [10.17, 0.41, 7.4], [2.66, 4.92, 9.57], [1.06, 5.48, 4.24], [2.84, 2.12, 7.69], [8.96, 1.21, 0.13], [6.02, 9.06, 6.4], [3.81, 5.76, 3.36], [3.45, 8.58, 5.66], [8.29, 8.24, 7.45], [1.1, 2.46, 2.77], [0.51, 3.46, 10.72], [9.91, 6.81, 1.67], [0.58, 8.52, 8.63], [2.18, 4.96, 1.35], [1.78, 8.33, 0.5], [3.66, 10.36, 0.17], [8.35, 10.21, 5.63], [0.02, 7.65, 5.79], [6.99, 8.96, 1.49], [8.97, 6.07, 4.11], [1.74, 8.0, 3.28], [5.06, 3.81, 8.03], [0.78, 0.28, 10.04], [2.1, 3.16, 5.24], [4.61, 6.55, 0.55], [7.36, 10.67, 8.05], [6.39, 7.59, 3.99], [9.89, 3.04, 4.92], [5.67, 3.8, 0.09]], "Si": [[5.95, 10.77, 8.94], [7.5, 9.55, 6.79], [3.39, 0.69, 7.1], [10.24, 10.35, 3.36], [2.05, 4.03, 0.02], [9.31, 3.74, 8.16]]}}, "density": {"method": "The volume that VASP's r²SCAN+rVV10 gave after the learned potential's quench.", "known_error": "It was 4% from the measured density (root mean square) in 45 oxide glasses and dense films.", "g_per_cm3": 6.34}, "thermal_conductivity": {"method": "Calculated by the harmonic theory of Allen and Feldman, in r²SCAN+rVV10 without spin, by our plane-wave PAW DFT code. That relaxed the cell's atoms again at its volume, to 0.003 eV/Å, and found its force constants by perturbation theory, at 500 eV and Γ. They were interpolated to 4×4×4 wavevectors, with the long-ranged forces of the Born charges. A mode's diffusivity sums its couplings to the others by the heat flux, and we gave that sum's delta function a Gaussian's standard deviation of 1.1 meV, which is four spacings of the lower half of the modes. The modes have Bose–Einstein statistics, and the structure is frozen at every temperature. Anharmonicity, the long free paths of sound waves, any electrons' heat and a film's interfaces are left out.", "known_error": "It usually reads low, and it failed its check on films. For about 55 bulk oxide glasses at room temperature, it gave a median 0.8 of the measured value, and 0.65 to 1.1 for eight in ten. About a quarter of those were measured as diffusivities, which we multiplied by our own heat capacities. For 19 oxide and nitride films the median was 0.8 too, but that range was 0.5 to 1.6, and it predicted the changes between one laboratory's films no better than assuming none. In–Zn and In–Ga–Zn oxides read 0.45 to 0.75, and no oxide of Hf or Zr could be checked. Other temperatures are nearly unchecked, and the cold values can be much lower still, as Si₃N₄'s was at 100 K.", "at_300_k_w_per_m_k": 0.744, "along_x_y_and_z_at_300_k_w_per_m_k": [0.746, 0.731, 0.755], "by_temperature_w_per_m_k": {"100 K": 0.435, "150 K": 0.562, "200 K": 0.647, "250 K": 0.705, "300 K": 0.744, "400 K": 0.792, "500 K": 0.818, "600 K": 0.833}}, "dielectric_response": {"method": "Perturbation theory in r²SCAN+rVV10 by our DFT code, on a shifted 2×2×2 mesh, with the ions' part from the harmonic modes at Γ. One soft mode can dominate that part in a cell.", "known_error": "These weren't themselves checked against measurements. In 356 oxide cells both constants were a median 2% above those of a method in VASP, whose static constant erred by about 25% against measured oxides. That one was 1.6 to 1.8 times too high for five of nine films with much La or Zr, and only 0.4 to 0.6 of the four highest measured constants, those of Nb₂O₅, SrTa₂O₆, LaLuO₃ and a bismuth borate.", "electronic_dielectric_constant": 4.15, "static_dielectric_constant": 16.2, "mean_born_charges_e": {"In": 3.26, "O": -2.07, "Si": 3.32}}, "notes_on_the_results": {"remarks": ["1 of the 6 melts showed Bragg peaks at first, and ended amorphous only when cooled again, faster."]}, "run_times": ["r²SCAN+rVV10 relaxation, perturbation theory with a field and Allen–Feldman sums in our DFT code (98 atoms): 645 s on 16 vCPUs (AMD EPYC)."]}